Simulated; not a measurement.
{"formula": "Ti4Cu3Au", "space_group": "P4mm", "property": "Mössbauer parameters", "of": {"nucleus": "197Au"}, "method": {"name": "r²SCAN", "program": "dft", "known_error": "Those of linear gold(I) were 11 to 38% too small, and those of square-planar gold(III) up to 1.9 mm/s off, most of all where the measured one is near zero."}, "notes": ["Spin–orbit coupling is left out, which can move the gradients at and beside Au. In our tests it moved some heavy elements' by next to nothing, and Bi's in Bi₂Se₃ by over half.", "The line was fitted to shifts from −1.47 to +2.45 mm/s, so one outside that range may be further off."], "values": {"sites": {"Au": {"isomer_shift_mm_per_s": null, "quadrupole_splitting_mm_per_s": -1.4, "Vzz_1e21_V_per_m2": -13.2, "asymmetry": 0, "Vzz_axis": "along c (towards a neighbouring Ti)"}}}, "structure": {"cell": {"a": 4.467, "c": 5.949}, "sites": [["Ti", "1a", 0, 0, 0], ["Ti", "1b", 0.5, 0.5, 0.0029], ["Ti", "2c", 0.5, 0, 0.7188], ["Cu", "1a", 0, 0, 0.4665], ["Cu", "2c", 0.5, 0, 0.2336], ["Au", "1b", 0.5, 0.5, 0.4711]], "relaxed_in": "r²SCAN", "starting_structure": "a calculated one from the Open Quantum Materials Database"}, "ground_state": {"method": "r²SCAN", "program": "dft", "energy_above_hull_meV_per_atom": 26, "magnetic_order": "none"}, "notes_on_the_results": {"notes": ["The parameters are for atoms at rest. Velocities are for the γ ray of 77.3 keV. The splitting has the sign of eQVzz, for the ground level's tabulated quadrupole moment Q of +547 mb (Stone, IAEA, INDC(NDS)-0833, 2021).", "At Au the isomer shift comes out as +5.44 mm/s.", "By Löwdin's projections in the DFT code, Au's d orbitals hold 9.56 electrons, and dxy + dx²−y² − (dxz + dyz)/2 − dz² is +0.03, with z along the axis of Vzz. These counts move charge from anions to cations, so they compare only between sites with like neighbours, and to about 0.03 electron. A positive imbalance makes Vzz more positive, but uneven p orbitals, which aren't counted, often outweigh it.", "The isomer shift is against a source in Pt, from the density at the nucleus by a straight line that is fitted to the measured shifts of 12 sites. It misses those by nearly a fifth of their range, so the shift isn't given as a value."]}, "run_times": {"this_property": ["r²SCAN single point with electric field gradients (8 atoms, 3,240 k-points): 2.4 min on 4 vCPUs (Intel Xeon).", "r²SCAN single point with electric field gradients on a coarser k-mesh as a check (8 atoms, 1,568 k-points): 82 s on 4 vCPUs (Intel Xeon).", "r²SCAN single point (8 atoms, 720 k-points): 42 s on 4 vCPUs (AMD EPYC).", "Together these used 18 vCPU-minutes."]}}